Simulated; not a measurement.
{"formula": "Cu2OCl2", "space_group": "Fddd", "property": "dielectric response", "method": {"name": "r²SCAN finite displacements for the vibrations and the Born charges, by forces and Berry phases, and HSE06 perturbation theory for the electronic permittivity, at 0 K, in its magnetic order and averaged over that order's domains", "program": "dft", "known_error": "In our tests of this method on magnetic insulators in which HSE06 gave a value, most of them with a U, the electronic permittivity was typically 5% from the measured one (12 crystals, whose mean errors reached 10%), and the static one typically 7% (15, many measured at room temperature, whose mean errors reached 21%)."}, "notes": ["Perturbation theory here doesn't take r²SCAN with spin, so the electronic permittivity is HSE06's, on the same structure.", "The indices and the reflectance, at normal incidence, hold well below the gap and above the vibrations, and the polarisability is by Clausius and Mossotti's relation. A single permittivity is a mean over directions, and the single index and the reflectance follow from the mean electronic permittivity. The principal indices are listed lowest first, and the birefringence is their spread.", "Tensors have x along a and y in the plane of a and b, and a Born tensor is that of the atom at its site's listed position, with a row for each direction of the field.", "The listed frequencies are harmonic, at Γ and transverse, with each degenerate set given once. Stability away from Γ wasn't calculated.", "The remaining notes are on the crystal's structure and ground state.", "r²SCAN can choose the wrong magnetic order, or give one to a crystal that really has none."], "caution": "Some of these results are doubtful; see the notes after them.", "values": {"static_permittivity": 5.83, "electronic_permittivity": 3.91, "ionic_permittivity": 1.92, "refractive_index": 1.98, "principal_refractive_indices": [1.921, 2.005, 2.007], "birefringence": 0.086, "reflectance_below_the_gap": 0.108, "electronic_polarisability_Å3_per_formula_unit": 10.4, "static_permittivity_tensor": [[6.57, 0, 0], [0, 5.73, 0], [0, 0, 5.19]], "electronic_permittivity_tensor": [[3.69, 0, 0], [0, 4.02, 0], [0, 0, 4.03]], "born_charges_e": [{"site": "Cu", "mean": 1.7, "tensor": [[1.59, 0.85, -0.01], [0.89, 1.83, -0.04], [0.45, 0.3, 1.67]]}, {"site": "O", "mean": -1.58, "tensor": [[-1.33, 0, 0], [0, -1.88, 0], [0, 0, -1.54]]}, {"site": "Cl", "mean": -0.9, "tensor": [[-0.92, 0.49, 0], [0.49, -0.9, 0], [0, 0, -0.9]]}], "infrared_active_frequencies_cm-1": [57, 88, 94, 110, 116, 189, 193, 201, 284, 290, 328, 467, 531, 560], "permittivity_that_each_adds": [0.4, 0.01, 0.03, 0.2, 0.09, 0.0, 0.01, 0.13, 0.24, 0.28, 0.11, 0.13, 0.18, 0.12], "other_optical_frequencies_cm-1": [117, 131, 136, 146, 186, 200, 233, 251, 309, 328, 399, 462, 505], "highest_polar_longitudinal_frequency_cm-1": 585}, "structure": {"origin_choice": 2, "cell": {"a": 7.67, "b": 9.472, "c": 9.712}, "sites": [["Cu", "16c", 0, 0, 0], ["O", "8a", 0.125, 0.125, 0.125], ["Cl", "16g", 0.125, 0.125, 0.4223]], "relaxed_in": "r²SCAN", "starting_structure": "a measured one from the Crystallography Open Database"}, "ground_state": {"method": "r²SCAN", "program": "dft", "energy_above_hull_meV_per_atom": 5, "magnetic_order": "antiferromagnetic"}, "notes_on_the_results": {"notes": ["Of the 1.92 that the ions add to the mean permittivity, 0.40 comes from the vibration at 57 cm⁻¹ (kinetic energy 81% Cl and 15% Cu), 0.28 from that at 290 cm⁻¹ (51% Cl and 48% Cu) and 0.24 from that at 284 cm⁻¹ (52% Cl and 48% Cu). The polar vibrations' mean frequency, weighted by what each adds and taken over inverse squares, is 108 cm⁻¹.", "The lowest optical vibration's kinetic energy is 81% Cl and 15% Cu, and the highest one's 88% O and 12% Cu.", "Where the gap without exact exchange is narrow or closed, as it is here, HSE06's electronic permittivity can be far off.", "The structure's symmetry forbids piezoelectricity.", "For comparison, the crystal was relaxed again and calculated wholly in PBEsol, with a U of 7 eV on Cu. Its volume there is 0.3% smaller. Its gap on the k-mesh is then 1.17 eV. That gives a mean electronic permittivity of 5.84 and a static one of 7.92, with the lowest vibration at 54 cm⁻¹. That relaxation, and any run in PBEsol with phonons or Berry phases, count in this record's times, but not in its values.", "The remaining notes are on the crystal's structure and ground state.", "Without a U, the gap in r²SCAN of a compound with moments on an open d shell can be several times too narrow."]}, "run_times": {"this_property": ["r²SCAN finite-difference Γ-point phonons with their ground state (20 atoms, 72 k-points, spin-polarised): 6.7 min on 16 vCPUs (AMD EPYC).", "r²SCAN single point with Berry-phase polarisation, 17 runs (20 atoms, 180 k-points, spin-polarised): 20 to 74 s each on 16 vCPUs (AMD EPYC), summing to 18 min.", "HSE06 single point (20 atoms, 32 k-points, spin-polarised): 73 s on 16 vCPUs (AMD EPYC).", "HSE06 DFPT permittivity and Born charges with their ground state (20 atoms, 32 k-points, further k-points of its own for the field's response, spin-polarised): 6.2 min on 32 vCPUs (AMD EPYC).", "PBEsol+U single point, 5 runs (20 atoms, spin-polarised): from 11 s (3×3×3 k-mesh, light settings) to 31 s (108 k-points) on 4 vCPUs (AMD EPYC), summing to 87 s.", "PBEsol+U search for the lowest filling of the orbitals, 2 runs (20 atoms, 8 k-points, spin-polarised, light settings): 8 to 12 s each on 4 vCPUs (AMD EPYC).", "PBEsol+U relaxation (20 atoms, 32 k-points, spin-polarised, 6 steps): 13 s on 16 vCPUs (AMD EPYC).", "PBEsol+U single point with band energies, 2 runs (20 atoms, 108 k-points, spin-polarised): 15 s (bands at 4 k-points) and 28 s (bands at 45 k-points) on 16 vCPUs (AMD EPYC).", "PBEsol+U DFPT Γ-point phonons, permittivity and Born charges with their ground state (20 atoms, 64 k-points, further k-points of its own for the field's response, spin-polarised): 2.7 min on 16 vCPUs (AMD EPYC).", "Together these used 11 vCPU-hours."]}}